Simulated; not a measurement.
{"material": "ZrO2 with N on 6.25% of the anion sites and compensating vacancies on 3.12% of the O sites, stress-free", "series": ["ZrO2 with 2n N on anion sites and n anion vacancies, in a cell of 32 formula units, stress-free: the number n changes", "Fluorite oxides with 4 N on anion sites and 2 anion vacancies, in a cell of 32 formula units, stress-free: the host changes"], "method": "Plane-wave PAW DFT in our DFT code, with static nuclei, in a neutral periodic cell of 32 formula units, Zr32O58N4. Structures were searched with the learned potential PET-MAD, which also proposed the steps, and relaxed on r²SCAN+rVV10's forces at the k-point (¼, ¼, ¼). Values in r²SCAN, PBEsol and LDA are each relaxed again in that functional, on its own lattice, and HSE06's are single points on the r²SCAN+rVV10 structures. Energies, gaps and charges are taken on four k-points that include Γ, after a search for lower electronic states, which also tries spin in the main method, and in the others if the gap is narrow. A gap is between the last filled and the first empty level there, a defect's included. The smooth cutoff is centred at 570 eV, or 510 eV in HSE06. The cell's edges are free and its angles held. The polar phase's long axis is a, its polar and spacer layers alternate along b, and its polar axis is c. Space groups are those of the pure oxides. The starting state was tested for a plateau by relaxing its atoms further, towards 0.001 eV/Å, and then its cell if they moved, and any fall of over 0.5 meV per formula unit was kept. The reversed states and any minimum on a route weren't tested so. Coordinations are Hoppe's effective ones, with their weighted bond lengths. The dopants' and vacancies' sites aren't searched again in the reversed state, so it can differ in energy. Uniform reversal is a climbing elastic band on which the rows of anions along c are held in step, as is the ions' net shift along a and b. The atoms are otherwise free. A barrier is its top over the starting state. That top wasn't tested for a second unstable direction, so a lower way may lie beside it. The polarisation is half the charge that a reversal moves along c, by Berry phases. Those phases, and the images' and the reversed state's energies, are at (¼, ¼, ¼). The steepest slope is the field along c at which the band's own path would run downhill throughout. Nothing is relaxed in a field, so it only estimates the intrinsic coercive field. Real films switch by nuclei and moving walls, at lower fields.", "known_errors": ["The checks against measurements give mean differences, for r²SCAN+rVV10 unless another method is named. Our marks were set beforehand. A value's is in brackets, and changes between compositions or stresses have to be within 50% of their size, with 80% going the right way.", "The polarisation by the tetragonal route, against spontaneous ones inferred from Y-doped HfO2 films: 12% off on 3 values (mark 20%). This met our marks.", "That polarisation, against √3 times the remanent one of (111) HfO2 films with Ce, Y or Zr: 2.1 times as large on 5 values (mark 20%); the changes are 46% off; 2 of 2 go the right way. This missed our marks. A remanent value counts only the part of a film that is polar and switches.", "The steepest slope of a uniform reversal's energy against its polarisation, on the route where it's least, against the coercive fields along c of (111) HfO2 films with Ce, Y or Zr: 7.7 times as large on 5 values (mark 50%). This missed our marks. Films switch by nuclei and moving walls.", "Barriers have no measured values. Other dopants weren't checked, nor the effects of vacancies or strain.", "VASP's r²SCAN+rVV10 differs by 4% on 22 barriers (of 74 meV per formula unit on average).", "In undoped crystals, on 24 barriers (of 106 meV per formula unit on average), the differences from the RPA are 5% for r²SCAN+rVV10, 7% for r²SCAN, 5% for PBEsol, 9% for LDA and 12% for HSE06.", "The free path is searched twice, the second time harder, and the lower sound one is kept. ", "Our DFT code warns that the Berry phases' mesh is coarse, but 2×2×4 k-points changed 15 polarisations by 0.3% at most.", "Another quasi-random arrangement of the dopants changed 48 uniform barriers by 11% on average, and 37 meV per formula unit at most."], "doubts": ["Some of these results are doubtful; see the notes after them."], "starting_state": {"r²SCAN+rVV10": {"a_b_c_A": [5.221, 5.086, 5.11], "volume_per_cation_site_A3": 33.92, "by_element": {"Zr": {"coordination": 6.6, "bond_A": 2.149, "bader_charge_e": 2.66}, "N": {"coordination": 3.8, "bond_A": 2.162, "bader_charge_e": -1.73}, "O": {"coordination": 3.4, "bond_A": 2.147, "bader_charge_e": -1.35}}, "mean_anion_shifts_from_fluorite_A": {"tetragonal_along_a": 0.295, "polar_along_c": 0.221, "antipolar_along_c": 0.201}}, "gap_eV": {"r²SCAN+rVV10": 3.54, "HSE06": 4.48}}, "uniform_reversal": {"by the tetragonal structure": {"motion": "The threefold oxygens go back through their fluorite sites, and the same layers end polar.", "no_band_to_a_reversed_state": "In r²SCAN+rVV10 the reversed state relaxed to a structure nearer to the tetragonal phase. It ended 0.15 Å rms from the pure tetragonal phase, with 0 atoms over 0.7 Å from its sites, and 9% of the way to the antipolar phase.", "barrier_to_the_tetragonal_phase_meV_per_formula_unit": {"r²SCAN+rVV10": 11.1, "HSE06": 12.2}, "r²SCAN+rVV10": {"tetragonal_minimum": "yes", "anions'_mean_travel_against_the_cations_A": 0.206, "effective_charge_of_an_anion_over_that_travel_e": -2.02, "images": {"charge_switched_uC_per_cm2": [0.0, 4.8, 9.8, 15.6, 22.0, 29.5, 38.1], "energy_meV_per_formula_unit": [0.0, 2.9, 8.3, 11.1, 8.1, 0.0, -5.3], "largest_force_left_eV_per_A": 0.03}}, "top": {"r²SCAN+rVV10": {"a_b_c_A": [5.197, 5.095, 5.109], "volume_per_cation_site_A3": 33.82, "by_element": {"Zr": {"coordination": 6.5, "bond_A": 2.148, "bader_charge_e": 2.66}, "N": {"coordination": 3.9, "bond_A": 2.157, "bader_charge_e": -1.73}, "O": {"coordination": 3.3, "bond_A": 2.147, "bader_charge_e": -1.35}}, "mean_anion_shifts_from_fluorite_A": {"tetragonal_along_a": 0.257, "polar_along_c": 0.129, "antipolar_along_c": 0.093}}, "gap_eV": {"r²SCAN+rVV10": 3.56, "HSE06": 4.5}}}, "with the layers changing roles": {"motion": "The spacer layers turn polar as the polar ones turn into spacers. Halfway is the Pbcn structure, or the tetragonal one where the antipolar shift vanishes.", "no_band_to_a_reversed_state": "In r²SCAN+rVV10 the reversed state relaxed to a structure nearer to the tetragonal phase. It ended 0.15 Å rms from the pure tetragonal phase, with 0 atoms over 0.7 Å from its sites, and 9% of the way to the antipolar phase."}, "across the cation planes": {"motion": "The threefold oxygens go on through a plane of cations, by the Pbcm structure. That moves charge the opposite way to the other two routes.", "no_band_to_a_reversed_state": "In r²SCAN+rVV10 the reversed state relaxed to a structure nearer to the tetragonal phase. It ended 0.31 Å rms from the pure tetragonal phase, with 1 atom over 0.7 Å from its sites, and 49% of the way to the polar phase."}}, "notes_on_the_results": {"doubts": ["The cell that is listed as the polar phase is strongly distorted, and lies 26% of the way to the tetragonal phase. The other energies count from it.", "Of two searches for the stress-free polar phase, before any neutral vacancy was added, the less distorted cell was kept, which lay 26% of the way to another phase or variant. The other, at 29%, was 15 meV per formula unit lower in r²SCAN+rVV10."]}, "run_times": ["tighter r²SCAN+rVV10 relaxations of the phases in our DFT code, 4 runs (94 atoms): 47 to 79 s each on 8 vCPUs (AMD EPYC, Intel Xeon).", "one route's r²SCAN+rVV10 relaxations and elastic bands in our DFT code, with starts and steps from PET-MAD, 3 runs (94 atoms): 310 to 1,120 s each on 8 vCPUs (AMD EPYC).", "r²SCAN+rVV10 single points in our DFT code, with a search for lower electronic states and Bader charges (94 atoms): 501 s on 16 vCPUs (AMD EPYC).", "the phases, bands and saddle relaxed again in r²SCAN, in our DFT code, with steps from PET-MAD (94 atoms): 219 s on 8 vCPUs (AMD EPYC).", "tighter r²SCAN relaxations of the phases in our DFT code (94 atoms): 459 s on 8 vCPUs (Intel Xeon).", "r²SCAN single points in our DFT code, with a search for lower electronic states (94 atoms): 418 s on 16 vCPUs (Intel Xeon).", "the phases, bands and saddle relaxed again in PBEsol, in our DFT code, with steps from PET-MAD (94 atoms): 177 s on 8 vCPUs (AMD EPYC).", "tighter PBEsol relaxations of the phases in our DFT code (94 atoms): 779 s on 8 vCPUs (Intel Xeon).", "PBEsol single points in our DFT code, with a search for lower electronic states (94 atoms): 41 s on 16 vCPUs (AMD EPYC).", "the phases, bands and saddle relaxed again in LDA, in our DFT code, with steps from PET-MAD (94 atoms): 171 s on 8 vCPUs (AMD EPYC).", "tighter LDA relaxations of the phases in our DFT code (94 atoms): 294 s on 8 vCPUs (Intel Xeon).", "LDA single points in our DFT code, with a search for lower electronic states (94 atoms): 46 s on 16 vCPUs (AMD EPYC).", "HSE06 single points in our DFT code, with a search for lower electronic states (94 atoms): 35 s on one H200.", "r²SCAN+rVV10 single points in our DFT code, with a search for lower electronic states and Berry phases (94 atoms): 181 s on 16 vCPUs (AMD EPYC)."]}